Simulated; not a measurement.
{"formula": "FeIBr", "space_group": "P-1", "property": "refractive index and optical absorption", "method": {"name": "r²SCAN+U+rVV10 by independent particles, moved to HSE06's gap, without excitons, local fields, phonons or spin–orbit coupling", "program": "dft", "known_error": "We have no test on magnets, and in our tests on 54 other crystals with direct gaps over 1.2 eV, it missed the refractive index measured below the gap by 3% on average."}, "notes": ["In a magnet one shift for all transitions is crude, and those within an ion's own shell, which colour many such crystals, are missing. Local fields would lower the index and the absorption most for light polarised perpendicular to its chains. If p, d or f levels of I form a band edge, spin–orbit coupling mixes them, which can brighten a weak or forbidden transition, though not one that parity forbids, and can shrink the spread between polarisations.", "Spin–orbit coupling, which is left out, narrows the band gap by an estimated 0.05 eV, and may move the onsets by as much.", "The onsets share the error of HSE06's gap. In our tests on 44 magnetic insulators of 3d metals, HSE06 missed the measured gap, mostly an edge of absorption, by 0.7 eV on average, and was usually too wide.", "The remaining notes are on the crystal's structure and ground state.", "In our tests on five chlorides and bromides, the gap in r²SCAN with a U was up to 1.5 eV too narrow.", "r²SCAN+U+rVV10 can choose the wrong magnetic order, or give one to a crystal that really has none.", "With a U, an order of the d orbitals can distort a crystal far more than it really does."], "values": {"refractive_index_at_long_wavelengths": 1.97, "electronic_permittivity": 3.88, "refractive_index_at_589_nm": 2.04, "refractive_index_at_589_nm_by_polarisation": {"at 8° from a": 1.99, "at 23° from c": 2.05, "nearly perpendicular to the ac plane": 2.08}, "birefringence_at_long_wavelengths": 0.075, "birefringence_at_589_nm": 0.093, "abbe_number": 18, "onset_of_direct_absorption_at_1_per_μm_eV": 3.16, "onset_above_band_gap_eV": 0.06, "onset_of_direct_absorption_at_10_per_μm_eV": 3.89, "direct_absorption_at_589_nm_per_μm": 0, "efficiency_of_an_ideal_solar_cell_0.5_μm_thick_by_direct_absorption_percent": 2.7}, "structure": {"cell": {"a": 4.078, "b": 7.26, "c": 7.884, "alpha": 117.21, "beta": 103.59, "gamma": 91.53}, "sites": [["Fe", "2i", 0.0784, 0.2603, 0.1549], ["I", "2i", 0.1436, 0.9473, 0.2411], ["Br", "2i", 0.357, 0.5192, 0.7284]], "relaxed_in": "r²SCAN+U+rVV10 (U = 2.5 eV on Fe)", "starting_structure": "a calculated one from the Alexandria database"}, "ground_state": {"method": "r²SCAN+U+rVV10", "program": "dft", "energy_above_hull_meV_per_atom": 76, "magnetic_order": "antiferromagnetic"}, "notes_on_the_results": {"notes": ["Every transition is moved up by 0.80 eV, which makes the least direct gap 3.12 eV, as in HSE06. That is also its band gap, to within 0.02 eV.", "The transition across r²SCAN+U+rVV10's least direct gap is weak: its Kane energy 2|p|²/m is 0.06 eV, as a mean over polarisations. The first transition at that point whose mean Kane energy is 1 eV or more lies 2.85 eV higher.", "Some polarisation reaches 1 per μm at 3.12 eV, and at 3.43 eV all of them do, a spread of 0.31 eV. The first polarisation lies nearly perpendicular to the ac plane and the last at 18° from c, 76° apart.", "Up to 10 eV, the mean ε₂, smoothed by 0.1 eV, has a peak of 6.3 at 8.8 eV.", "Sunlight (AM1.5G) offers 1.3 mA/cm² above the band gap of 3.10 eV, of which a film 500 nm thick on a mirror, with no reflection at its front, absorbs 1.0. With only the radiative loss of a perfect absorber with that gap, a film's efficiency would be 2.7%.", "The remaining notes are on the crystal's structure and ground state.", "The crystal's relaxation began in space group C2/m with 6 atoms in the primitive cell, and didn't keep that symmetry."]}, "run_times": {"this_property": ["HSE06 single point with band energies (12 atoms, 3×3×3 k-mesh, bands at 8 k-points, spin-polarised): 2.0 min on 16 vCPUs (Intel Xeon).", "r²SCAN+U+rVV10 single point with independent-particle optics (12 atoms, 120 k-points, 60-point k-mesh for the optics, 169 bands, k·p interpolation between the k-points, spin-polarised): 2.5 min on 16 vCPUs (Intel Xeon).", "r²SCAN+U+rVV10 single point with independent-particle optics (12 atoms, 120 k-points, 1 k-point for the optics, 44 empty bands, spin-polarised): 99 s on 16 vCPUs (Intel Xeon).", "Together these used 98 vCPU-minutes."]}}